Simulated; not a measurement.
{"formula": "Y3BiO6", "space_group": "Cmc2_1", "property": "Seebeck coefficient against doping and temperature", "of": {"carriers": "electrons"}, "method": {"name": "Boltzmann equation at a constant relaxation time, on HSE06's bands with spin–orbit coupling, as our own script fitted them to its levels and r²SCAN's", "program": "The DFT code and BoltzTraP2 26.3.1", "known_error": "In our only tests with gaps over 1 eV in r²SCAN, on three oxides and TiCoSb, whose gaps reach 2.2 eV, it fell short of all 14 measured coefficients, typically by a third."}, "notes": ["BoltzTraP2 interpolated the bands from 81 k-points that symmetry leaves distinct, and misses further points near the edges by about 1 meV.", "Each mass is that of one parabolic band with as many electrons and the same conductivity or Seebeck coefficient.", "The values without an axis are for grains of all orientations side by side.", "While one sign of carrier conducts, the coefficient depends on how the relaxation time changes with energy, and not on its length. The second set of values has scattering in proportion to the density of states, which in doped crystals missed measurements by more, nearly always falling short, and sometimes had the wrong sign.", "The highest power factor is sought among the dopings of 10¹⁷ to 10²¹ per cm³ that give the coefficient the carriers' own sign, and leave the Fermi level within 0.5 eV of the gap.", "Doping only moves the Fermi level in the static crystal's bands, which is crude at 10²¹ per cm³. Phonon drag and polarons are left out, and whether the crystal can be so doped or so heated isn't calculated.", "The remaining notes are on the crystal's structure and ground state.", "With spin–orbit coupling a gap in r²SCAN is usually too narrow, so it needn't be nearer the real one than the gap without."], "values": {"net_doping_per_cm3": [1e+18, 1e+19, 1e+20, 1e+21], "seebeck_coefficient_microvolt_per_K": {"300 K": [-496, -302, -129, -35], "600 K": [-592, -395, -206, -68], "900 K": [-648, -450, -257, -93]}, "seebeck_coefficient_with_scattering_by_density_of_states_microvolt_per_K": {"300 K": [-438, -246, -88, 3], "600 K": [-532, -335, -150, -9], "900 K": [-583, -385, -193, -30]}, "seebeck_coefficient_by_axis_microvolt_per_K": {"a": {"300 K": [-496, -303, -131, -29], "600 K": [-591, -394, -204, -57], "900 K": [-642, -444, -250, -81]}, "b": {"300 K": [-496, -300, -128, -36], "600 K": [-591, -394, -206, -72], "900 K": [-649, -451, -258, -98]}, "c": {"300 K": [-498, -302, -128, -46], "600 K": [-596, -398, -211, -82], "900 K": [-657, -459, -267, -106]}}, "conductivity_over_relaxation_time_1e18_per_ohm_m_s": {"300 K": [0.026, 0.25, 2.5, 19], "600 K": [0.024, 0.24, 2.3, 18], "900 K": [0.021, 0.21, 2.1, 16]}, "conductivity_over_relaxation_time_by_axis_1e18_per_ohm_m_s": {"a": {"300 K": [0.033, 0.33, 3.2, 24], "600 K": [0.031, 0.31, 3.0, 22], "900 K": [0.027, 0.27, 2.7, 19]}, "b": {"300 K": [0.027, 0.26, 2.5, 19], "600 K": [0.024, 0.24, 2.4, 18], "900 K": [0.022, 0.22, 2.1, 17]}, "c": {"300 K": [0.017, 0.17, 1.6, 14], "600 K": [0.016, 0.16, 1.6, 13], "900 K": [0.015, 0.15, 1.4, 12]}}, "fermi_level_above_the_conduction_band_bottom_eV": {"300 K": [-0.08, -0.02, 0.07, 0.29], "600 K": [-0.23, -0.1, 0.03, 0.27], "900 K": [-0.39, -0.21, -0.02, 0.25]}, "conductivity_mass_in_electron_masses": {"300 K": [1.1, 1.1, 1.1, 1.5], "600 K": [1.2, 1.2, 1.2, 1.6], "900 K": [1.3, 1.3, 1.4, 1.8]}, "seebeck_mass_in_electron_masses": {"300 K": [1.0, 1.0, 1.1, 1.2], "600 K": [1.1, 1.1, 1.1, 1.2], "900 K": [1.1, 1.1, 1.1, 1.1]}, "highest_power_factor_over_relaxation_time_1e10_W_per_m_K2_s": {"300 K": 4.1, "600 K": 11, "900 K": 17}, "doping_at_that_power_factor_per_cm3": {"300 K": 1e+20, "600 K": 3e+20, "900 K": 4e+20}, "seebeck_coefficient_at_that_power_factor_microvolt_per_K": {"300 K": -127, "600 K": -141, "900 K": -158}, "gap_of_these_bands_eV": 2.36}, "structure": {"cell": {"a": 8.876, "b": 11.233, "c": 5.795}, "sites": [["Y", "4a", 0, 0.0999, 0], ["Y", "8b", 0.1956, 0.3942, 0.0501], ["Bi", "4a", 0, 0.3213, 0.5672], ["O", "4a", 0, 0.2788, 0.165], ["O", "4a", 0, 0.4783, 0.8132], ["O", "8b", 0.1629, 0.0196, 0.2705], ["O", "8b", 0.1678, 0.2321, 0.7713]], "relaxed_in": "r²SCAN", "starting_structure": "a calculated one from the Alexandria database"}, "ground_state": {"method": "r²SCAN", "program": "dft", "energy_above_hull_meV_per_atom": 96, "magnetic_order": "none"}, "notes_on_the_results": {"notes": ["The bands are r²SCAN's, corrected by a fit to HSE06's own levels at 38 k-points. Near the edges the fit misses a point that is left out of it by about 1 meV, on average.", "The bands have a gap of 2.36 eV, against a gap of 1.80 eV in r²SCAN with spin–orbit coupling.", "Within 0.3 eV of their bottom, the conduction bands have minima at a point near k = (0.08, 0.02, 0) (2 valleys, in one spin–orbit branch) and at Γ (one valley, in one spin–orbit branch, 0.02 eV higher). Here k is in the reciprocal axes of the conventional cell. Valleys with a barrier of under 15 meV between them count as one. Where the coupling parts the spins, a valley that is named for a point may lie beside it.", "The remaining notes are on the crystal's structure and ground state.", "Without spin–orbit coupling, a wide gap in r²SCAN of an oxide of Bi is typically within about 10% of the measured edge of absorption."]}, "run_times": {"this_property": ["r²SCAN+SOC single point with band energies, 4 runs (20 atoms, 36 k-points): from 10 s (bands at 8 k-points) to 40 s (bands at 62 k-points) on 16 vCPUs, summing to 1.7 min.", "Gaussian-process model of a hybrid's correction to the bands, 3 runs: 1 to 2 s each on 4 vCPUs (AMD EPYC), summing to 4 s.", "HSE06+SOC single point with band energies, 5 runs (20 atoms, 3×3×3 k-mesh, bands at 6 k-points, light settings): 1.7 to 2.8 min each on 32 vCPUs (Intel Xeon), summing to 11 min.", "BoltzTraP2, band interpolation and Boltzmann transport (20 atoms, 8 bands, 81 irreducible k-points): 3 s on 4 vCPUs (AMD EPYC).", "BoltzTraP2, band interpolation and search for valleys (20 atoms, 8 bands, 81 irreducible k-points): 2 s on 4 vCPUs (AMD EPYC).", "Together these used 6.5 vCPU-hours."]}}